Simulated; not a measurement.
{"formula": "V", "space_group": "Pmma", "property": "shifts of the vibrations at Γ with pressure", "method": {"name": "harmonic modes at Γ, from force constants by perturbation theory in r²SCAN, in cells with 2% less and more volume, with the shape and atoms relaxed", "program": "The DFT code, with our own scripts for the modes and their slopes", "known_error": "In our only test on a metal, Sb, the slope was nearly twice the measured one, while in 14 insulators without moments, half of 62 measured slopes, all under 10 cm⁻¹ per GPa, were met within 0.4."}, "notes": ["A Grüneisen parameter is −d ln ν/d ln V, and a slope is that times the frequency over the bulk modulus, both at zero pressure and 0 K.", "A line whose frequency is imaginary or zero is given no shift.", "In our tests, two codes' Grüneisen parameters differed by up to 0.15 for lines above 170 cm⁻¹, and mostly by up to 0.4 for those from 90 to 150, and none under 90 was compared. For a line near 90 cm⁻¹ that pressure softens fast, they were −5.9 and −4.4.", "A negative frequency is an imaginary one.", "The k-points can move a metal's low modes far: in our tests a denser mesh raised one by half in one metal, and made a large imaginary one real in another."], "caution": "Some of these results are doubtful; see the notes after them.", "structure": {"cell": {"a": 4.898, "b": 4.458, "c": 2.451}, "sites": [["V", "2a", 0, 0, 0], ["V", "2f", 0.25, 0.5, 0.4379]], "relaxed_in": "r²SCAN", "starting_structure": "a calculated one from the Alexandria database"}, "values": {"highest_mode_slope_cm-1_per_GPa": null, "highest_mode_gruneisen_parameter": null, "least_gruneisen_parameter_of_modes_from_50_cm-1": null, "modes": [{"frequency_cm-1": -73, "symmetry": "B3u", "allowed_in": "infrared", "gruneisen_parameter": null, "slope_cm-1_per_GPa": null}, {"frequency_cm-1": 90, "symmetry": "Ag", "allowed_in": "Raman", "gruneisen_parameter": null, "slope_cm-1_per_GPa": null}, {"frequency_cm-1": 198, "symmetry": "B1u", "allowed_in": "infrared", "gruneisen_parameter": null, "slope_cm-1_per_GPa": null}, {"frequency_cm-1": 205, "symmetry": "B3u", "allowed_in": "infrared", "gruneisen_parameter": null, "slope_cm-1_per_GPa": null}, {"frequency_cm-1": 220, "symmetry": "Au", "allowed_in": "neither Raman nor infrared", "gruneisen_parameter": null, "slope_cm-1_per_GPa": null}, {"frequency_cm-1": 224, "symmetry": "B3g", "allowed_in": "Raman", "gruneisen_parameter": null, "slope_cm-1_per_GPa": null}, {"frequency_cm-1": 263, "symmetry": "B2u", "allowed_in": "infrared", "gruneisen_parameter": null, "slope_cm-1_per_GPa": null}, {"frequency_cm-1": 273, "symmetry": "B2g", "allowed_in": "Raman", "gruneisen_parameter": null, "slope_cm-1_per_GPa": null}, {"frequency_cm-1": 294, "symmetry": "B1u", "allowed_in": "infrared", "gruneisen_parameter": null, "slope_cm-1_per_GPa": null}], "bulk_modulus_GPa": 188, "percent_change_of_axes_for_1_percent_of_volume": {"a": 0.36, "b": 0.32, "c": 0.32}}, "measured": ["Measured on V (Im-3m): bulk modulus 161.9 GPa (298 K).", "Measured on V (Im-3m): bulk modulus 158 GPa.", "Measured on V (Im-3m): bulk modulus 161.9 GPa (isothermal)."], "ground_state": {"method": "r²SCAN", "program": "dft", "energy_above_hull_meV_per_atom": 74, "magnetic_order": "none"}, "notes_on_the_results": {"notes": ["If it's really a metal, free electrons largely hide the infrared lines.", "An imaginary frequency means that in r²SCAN the crystal would distort along that vibration. Moving the atoms along the vibration at 73i cm⁻¹ would lower the space group to Pmc2_1.", "No shift counts as a value, since the structure is unstable as calculated.", "Its harmonic spectrum, by frozen waves, has a mode of 72i cm⁻¹ at Γ, so the crystal may distort at 0 K, and all of this is for the undistorted structure.", "The remaining notes are on the crystal's structure and ground state.", "The crystal's relaxation began in space group Pbcm with 8 atoms in the primitive cell, and ended within 0.03 Å of the higher symmetry of space group Pmma.", "The crystal lies 74 meV per atom above another structure of this formula, a measured one (COD 4302557) in space group Im-3m."]}, "run_times": {"this_property": ["r²SCAN relaxation in a fixed cell, 8 runs (8 atoms, 784 k-points): from 9 s (1 step) to 21 s (3 steps) on 16 vCPUs (Intel Xeon), summing to 2.1 min.", "r²SCAN DFPT Γ-point phonons with their ground state, 3 runs (8 atoms, 784 k-points): 7.5 to 12 min each on 16 vCPUs (Intel Xeon), summing to 29 min.", "Together these used 8.4 vCPU-hours."]}}